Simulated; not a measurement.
{"step": "O–H + H′₂ → O–H′ + HH′", "site": "a dangling bond on O, backed by one Al", "place": "0.9 Å into the amorphous Al₂O₃ from interface 2, monolayer MoS₂ over amorphous Al₂O₃", "stack": "amorphous Al₂O₃ on monolayer MoS₂", "series": ["the step X–H + H′₂ → X–H′ + HH′ (X is the site's own atom), at the dangling bonds in a stack of amorphous Al₂O₃ on monolayer MoS₂"], "model": "The clean cell has 210 atoms and is 12.7 × 11.0 Å in the plane. It repeats 6 Å of monolayer MoS₂ and 13 Å of amorphous Al₂O₃, with no vacuum. The periodic stack alternates unstrained monolayer MoS₂ with amorphous Al₂O₃, whose outermost O atoms are 11 Å apart, across van der Waals gaps. The oxide's faces have 2.9 hydroxyl groups per nm². The oxide was melted and quenched alone, between flat walls, on the learned potential NEP89, and then annealed on the learned potential PET-MAD, while a restraint kept the film from polarising along the normal. This one was chosen from 8 that r²SCAN+rVV10 relaxed, by their energies, gaps, built-in fields and odd coordinations. r²SCAN+rVV10 aged it by keeping whichever of 168 local disturbances lowered it, and relaxed its atoms and its period. It is one model of many possible local structures. The disorder of so small a cell leaves a built-in field of about 0.4 V/nm in the film, in HSE06, which shifts its levels with depth.", "method": "Plane-wave PAW DFT in our DFT code, with waves that fade out about a cutoff of 510 eV and end at 561, the one k-point (¼, ¼, ¼) and 0.01 eV of Gaussian smearing. A model of springs sketched routes for this step, with its possible partners and the sides from which they meet. A learned potential followed those, and proposed 2 routes. The meta-GGA r²SCAN took a single point at each one's top, and relaxed the ends of the lowest 1, with all atoms free in a fixed lattice. It ran a climbing-image nudged elastic band of five inner images on 1 of them. The screened hybrid HSE06 then relaxed that route's ends and band again. The values in the double range-separated hybrid HISS are single points on HSE06's structures. The values in the GGA RPBE are single points on r²SCAN's structures. In this stack r²SCAN has rVV10 and HSE06 has D3(BJ), and the others have no dispersion. The periodic images of each stage's fitted dipole are removed by this study's own model of layered dielectrics. In the model that corrects for periodic images, the sheet has its bulk crystal's permittivities over one layer's spacing, and a further 0.6 Å of vacuum, with smoothed edges, parts it from the insulator on each side. That width was fitted to the far atoms' potentials in 58 charged states of such stacks with glasses, and in five with h-BN. Every functional's start, top and end were solved with a search for lower electronic states. This is one step at one site of one model, and another mechanism can be lower. The energies have no vibrations, tunnelling or temperature.", "known_errors": "Against 10 measured activation energies of H₂'s reaction with dangling bonds and of the H's loss, with zero-point terms, HSE06 was 0.35 eV off on average (16% of their size). That missed our marks, but beat predicting no change between like cases. The others' mean misses were: HISS 0.36 eV (17%), r²SCAN 0.39 eV (18%). At the Si and Ge of a channel, its barriers counted from H₂ in the gas were on average 0.33 eV too low (21%), and its energies to free an H atom 0.48 eV too high (18%). Some of the measured barriers count from H₂ dissolved in the oxide, which could move that first error by 0.1 eV (6%) either way. Those are all in Si, SiGe, SiC or SiO₂, and no other material's, passivant's or step's energy was checked. In 162 cases drawn at random, a wider search from another seed found a top over 0.1 eV lower in r²SCAN for 11, by up to 1.05 eV (65% of its barrier). In 124 cases, VASP's r²SCAN barrier on the same structures differed by 0.01 eV on average (0.9%).", "conventions": "The reaction energy is the end's less the start's. Each is this route's own local minimum, with the reactants or the products side by side, and their lowest form can lie well under it. Atoms keep their numbers in the clean stack, but for added ones and the site's own H, which follow those, and z runs across the layers. Each near atom is given in one periodic image, so a bond may cross the cell's edge. An IAO charge is an atom's charge in our DFT code's intrinsic atomic orbitals.", "bonds_in_HSE06": {"broken": ["O132–H211", "H212–H213"], "formed": ["O132–H212", "H211–H213"]}, "barrier_eV": {"HSE06": 1.72, "HISS": 1.79, "r²SCAN": 1.77, "RPBE": 1.74}, "reverse_barrier_eV": {"HSE06": 1.72, "HISS": 1.79, "r²SCAN": 1.77, "RPBE": 1.74}, "reaction_energy_eV": {"HSE06": 0.0, "HISS": 0.0, "r²SCAN": 0.0, "RPBE": -0.01}, "eV over the neutral passivated site alone and H₂ in the gas": {"start": {"HSE06": -0.03, "HISS": 0.16, "r²SCAN": 0.03, "RPBE": 0.52}, "top": {"HSE06": 1.69, "HISS": 1.96, "r²SCAN": 1.81, "RPBE": 2.26}, "end": {"HSE06": -0.03, "HISS": 0.16, "r²SCAN": 0.03, "RPBE": 0.51}}, "agreement_of_the_functionals": {"spread_of_the_barrier": "0.07 eV, or 4% of HSE06's barrier", "all_give_the_reaction_energy_one_sign": true}, "paths": {"HSE06": {"distance_along_it_angstrom": [0.0, 3.11, 5.84, 8.69, 11.57, 15.08, 17.66], "uncorrected_energy_eV": [0.0, 0.06, 0.12, 1.73, 0.05, 0.06, 0.0], "lengths_angstrom": {"O132–H211": [0.95, 0.95, 0.96, 0.98, 2.94, 2.74, 2.97], "O132–H212": [3.0, 2.9, 2.32, 0.99, 0.95, 0.95, 0.95], "H211–H213": [2.17, 1.97, 3.46, 1.96, 0.75, 0.75, 0.75], "H212–H213": [0.75, 0.75, 0.74, 2.09, 2.07, 1.93, 2.1]}}, "r²SCAN": {"distance_along_it_angstrom": [0.0, 2.73, 6.19, 9.15, 11.86, 14.95, 17.35], "uncorrected_energy_eV": [0.0, 0.05, 0.13, 1.79, 0.05, 0.12, 0.0], "lengths_angstrom": {"O132–H211": [0.96, 0.96, 0.97, 0.98, 2.9, 2.35, 2.91], "O132–H212": [3.01, 2.88, 2.49, 1.0, 0.96, 0.96, 0.96], "H211–H213": [2.16, 1.89, 3.46, 1.94, 0.75, 0.75, 0.75], "H212–H213": [0.75, 0.75, 0.74, 2.13, 2.09, 2.51, 2.04]}}}, "hydrogen's_vibrations_in_r²SCAN": {"moving_atoms_with_all_others_held": ["H211", "H212", "H213"], "harmonic_modes_per_cm": {"start": [162, 289, 366, 404, 491, 519, 694, 3746, 4303], "top": ["284i", 666, 737, 828, 1070, 1461, 1553, 2972, 3392], "end": [174, 302, 371, 413, 497, 528, 698, 3743, 4301]}, "zero_point_energy_to_add_eV": {"barrier": {"H": 0.106, "D": 0.075}, "reverse_barrier": {"H": 0.102, "D": 0.072}, "reaction_energy": {"H": 0.003, "D": 0.002}}}, "rates": {"about": "Estimates as (kT/h) exp(−barrier/kT), with any zero-point term above, and with no entropy or tunnelling. They are for atoms that already lie as at that end, so the supply of a reactant isn't in them. A barrier under 0.15 eV has none, nor has a path with no top between its ends, or an end that is held or that lies over a dip. The isotope ratio is from the harmonic partition functions of the modes above. An error of 0.1 eV is a factor of 18 at 125 °C, and of 6 at 400 °C.", "forward at 125 °C": {"log10_per_second": {"HSE06": -10.2, "HISS": -11.1, "r²SCAN": -10.8, "RPBE": -10.4}, "spread_in_decades": 0.9, "rate_over_that_with_D_for_every_moving_H": 1.0}, "forward at 400 °C": {"log10_per_second": {"HSE06": -0.5, "HISS": -1.0, "r²SCAN": -0.9, "RPBE": -0.7}, "spread_in_decades": 0.5, "rate_over_that_with_D_for_every_moving_H": 1.4}, "reverse at 125 °C": {"log10_per_second": {"HSE06": -10.1, "HISS": -11.0, "r²SCAN": -10.8, "RPBE": -10.4}, "spread_in_decades": 0.9, "rate_over_that_with_D_for_every_moving_H": 1.0}, "reverse at 400 °C": {"log10_per_second": {"HSE06": -0.5, "HISS": -1.0, "r²SCAN": -0.9, "RPBE": -0.6}, "spread_in_decades": 0.5, "rate_over_that_with_D_for_every_moving_H": 1.4}}, "electrons_in_HSE06": {"gap of monolayer MoS₂, eV": 2.12, "start": {"iao_charges": {"H211": 0.39, "H212": -0.03, "H213": 0.04, "O132": -0.87}}, "top": {"iao_charges": {"H211": 0.43, "H212": 0.37, "H213": -0.33, "O132": -0.66}, "localised orbitals over the valence edge of monolayer MoS₂": [{"eV": -0.29, "spin": "both", "filling": 1.0, "largest_shares": {"H213": 0.4, "O188": 0.1}}]}, "end": {"iao_charges": {"H211": 0.04, "H212": 0.39, "H213": -0.03, "O132": -0.87}}}, "ends_in_HSE06": {"start": [{"atom": "H211", "bonds_angstrom": {"O132": 0.955}}, {"atom": "H212", "bonds_angstrom": {"H213": 0.748}}, {"atom": "H213", "bonds_angstrom": {"H212": 0.748}}, {"atom": "O132", "bonds_angstrom": {"H211": 0.955, "Al69": 1.716}, "bond_angles_degrees": [124.5]}], "end": [{"atom": "H211", "bonds_angstrom": {"H213": 0.748}}, {"atom": "H212", "bonds_angstrom": {"O132": 0.954}}, {"atom": "H213", "bonds_angstrom": {"H211": 0.748}}, {"atom": "O132", "bonds_angstrom": {"H212": 0.954, "Al69": 1.716}, "bond_angles_degrees": [124.4]}]}, "near_atoms_in_HSE06_angstrom": {"start": {"H213": [-2.95, -0.88, 0.34], "Al95": [0.66, 0.54, -1.82], "H211": [-1.74, 0.91, 0.55], "H212": [-2.32, -1.09, 0.68], "O132": [-1.81, 1.86, 0.44], "O156": [-1.08, 0.65, -2.1], "O169": [0.8, 2.2, -1.13], "Al106": [0.42, -2.38, -1.24], "O138": [-1.24, -1.98, -1.76], "Al69": [-0.85, 2.78, -0.64], "S28": [0.15, 0.77, 2.92], "Al89": [-2.36, -0.61, -2.37], "S14": [-1.42, -1.99, 2.93], "O180": [-1.71, 3.3, -2.07], "O157": [-4.01, -0.64, -1.6], "O192": [-0.68, 4.37, 0.22], "H208": [-3.57, 1.91, -0.26], "H209": [-1.05, 4.35, 1.12], "S16": [-3.06, 0.78, 2.95], "O164": [-4.32, 2.0, -0.87], "S3": [-1.46, 3.53, 2.99], "O166": [-3.88, -3.32, -1.95], "S44": [-4.62, -1.97, 2.93]}, "top, those over 0.1 Å from the start": {"H213": [0.0, 0.0, 0.0], "Al95": [0.67, 0.35, -1.5], "H211": [-1.72, 0.92, -0.16], "H212": [-1.07, 1.4, 1.12], "O132": [-1.62, 1.73, 0.37], "O169": [0.92, 2.16, -1.12], "Al106": [0.58, -2.46, -1.19], "O138": [-1.08, -2.04, -1.79], "Al69": [-0.67, 2.82, -0.74], "S28": [-0.27, 1.03, 2.92], "Al89": [-2.24, -0.7, -2.4], "S14": [-1.86, -1.72, 2.85], "O157": [-3.87, -0.71, -1.6], "O192": [-0.59, 4.32, 0.24], "H208": [-4.29, 1.6, 0.02], "H209": [-1.19, 4.36, 1.0], "S16": [-3.48, 1.03, 2.87], "O164": [-4.18, 1.9, -0.89], "S3": [-1.88, 3.8, 2.92], "O166": [-3.74, -3.42, -1.93], "S44": [-5.05, -1.71, 2.86]}, "end, those over 0.1 Å from the start": {"H213": [-2.31, -1.1, 0.68], "H211": [-2.94, -0.88, 0.34], "H212": [-1.74, 0.91, 0.54]}}, "run_times": ["r²SCAN relaxation in our DFT code (210 atoms): 71 s on 16 vCPUs (AMD EPYC).", "r²SCAN single point with a search for lower states in our DFT code, 4 runs (210 to 212 atoms): 210 to 374 s each on 16 vCPUs (AMD EPYC, Intel Xeon).", "sketches of the reaction's routes from a model of springs: 5 s on 2 vCPUs (AMD EPYC).", "searches for saddles and their ends with a learned potential, and not DFT (212 atoms): 17 s on one shared H100.", "r²SCAN single point in our DFT code, 2 runs (212 atoms): 69 to 115 s each on 16 vCPUs (Intel Xeon).", "r²SCAN relaxation of a reaction's end in our DFT code, 2 runs (212 atoms): 387 to 477 s each on 16 vCPUs (AMD EPYC).", "r²SCAN elastic band in our DFT code (212 atoms): 1,883 s on 16 vCPUs (Intel Xeon).", "HSE06 relaxation in our DFT code (210 atoms): 489 s on 16 vCPUs (AMD EPYC).", "HSE06 single point with a search for lower states in our DFT code (210 atoms): 40 s on one H200.", "HSE06 relaxation of a reaction's end in our DFT code, 2 runs (212 atoms): 565 to 721 s each on 16 vCPUs (AMD EPYC, Intel Xeon 6975P-C).", "HSE06 elastic band in our DFT code (212 atoms): 4,569 s on 16 vCPUs (AMD EPYC).", "HSE06 single point with a search for lower states in our DFT code, 3 runs (212 atoms): 1,509 to 2,771 s each on 16 vCPUs (AMD EPYC, Intel Xeon).", "HISS single point with a search for lower states in our DFT code, 3 runs (212 atoms): 1,524 to 4,165 s each on 16 vCPUs (Intel Xeon).", "HISS single point with a search for lower states in our DFT code (210 atoms): 93 s on one H200.", "RPBE single point with a search for lower states in our DFT code, 4 runs (210 to 212 atoms): 66 to 114 s each on 16 vCPUs (AMD EPYC, Intel Xeon).", "r²SCAN displacements of hydrogen in our DFT code, 3 runs (212 atoms): 495 to 565 s each on 16 vCPUs (Intel Xeon)."]}